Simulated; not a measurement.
{"material": "amorphous TiO₂", "defect": "Ag in place of Ti", "method": "These results are calculated by density functional theory, in the hybrid HSE06 unless a key names another functional. The film is modelled by 6 periodic cells, with no surface, which were chosen from 8 for a low energy and a wide gap. First the learned potential PET-MAD-S 1.6 quenched them from the melt at about 50 K/ps, with springs to keep hot anions from pairing. r²SCAN then aged each by keeping whichever of over 100 local disturbances lowered it, and r²SCAN+rVV10 relaxed it to zero stress. Plain r²SCAN then relaxed its atoms once more. Each site is a random Ti atom of a cell. The film only relaxes about the defect, and isn't melted or annealed with it, so an impurity that was there during growth may be bonded otherwise. Our plane-wave PAW DFT code relaxed each charge at fixed volume and spin, first in r²SCAN (500 eV) from distorted starts and from the neighbouring charges' structures, and then in HSE06 (450 eV) from the best of those, at Γ. Spin–orbit coupling and zero-point motion are left out. Charged cells have Kumagai and Oba's correction, and vertical levels that of Gake et al., both in our own code, with the film's dielectric constants from perturbation theory in r²SCAN, at Γ in one to three of its cells.", "known_error": "In our tests, mostly on vacancies, H and main-group guests in oxides and nitrides, a site's thermodynamic level in HSE06 moved by 0.05 eV in VASP at the same structures (root mean square), by 0.2 in a cell four times as large, and by 0.2 with 60% more starts, which moved a mean of six sites by 0.1. Most hardly moved, and a few by 1 eV or more. Those starts moved HSE06's vertical levels by 0.4 eV, and formation energies in both HSE06 and r²SCAN by 0.2, apart from two sites in Si₃N₄. Where we compared them, HSE06's gaps of such cells lay from about 1.5 eV under measured ones (SiO₂ and AlN) to about 1 over (Nb₂O₅), so whether a level near an edge is in a real film's gap isn't settled.", "check_against_measurements": "In HSE06, eleven vertical levels in amorphous oxides were 0.9 eV from measured absorption, photoemission and detrapping energies (root mean square), which misses our bar of 0.6, though an absorption also has the attraction that these leave out. The error in a change was 1.2 eV, against 2.1 for predicting none. HSE06's thermodynamic levels in two silicate glasses failed against redox potentials in melts: under 80% of pairs were in order, and changes were worse than predicting none. A melt compensates each charge and these cells don't, and the errors follow the defect's charge, by about 1 eV for each unit.", "definitions": "A level is the Fermi level at which two relaxed charges are equal in energy, whatever barrier lies between them. A vertical level keeps the atoms of its first charge, and has no attraction between electron and hole. Each method's edges are its own highest filled and lowest empty levels of the same cell with nothing added. They can be tail states, and they and the film's own traps can lie on the miscoordinated atoms that a fast quench leaves. U is the level at which a charge gains an electron less that at which it loses one. It is given only at sites where every carrier is on or beside the defect, and the spin on the Ag changes in both steps with no bond between anions made or broken, so its mean needn't be the difference of the mean levels. A carrier counts as spread if under about half of it lies in a sphere of 15 atoms' volume. So small a cell can't hold a shallow, hydrogen-like state. A state with no unpaired electron is spin-restricted. Each method has its own state of each charge, which is the lowest that it found, except that one with a spread carrier has to be 0.7 eV lower to count, and one with a carrier trapped elsewhere 0.5 eV. Charges that weren't tried can be lower, as the film itself can trap further carriers. A bond is any contact within 0.45 Å of the covalent radii's sum that no third atom bridges at over 80°. Formation energies have the Fermi level at the method's own valence edge, and exchange atoms with fcc Ag and ω-Ti. They leave out what the glass itself gained, where undoing the defect shows a gain. If the Ag held all the change, its formal valence would be the charge plus 4. An atom's spin or share is that in its Voronoi cell.", "charges_tried": ["0", "−1", "−2", "−3"], "site": "6 of 6", "place_angstrom": [8.13, 3.26, 5.85], "bonds_of_the_Ti_that_was_there_in_r2scan": "O at 1.82, O at 1.87, O at 1.91, O at 1.94, O at 2.12, O at 2.21 Å", "the_host_cells_atoms_by_number_of_bonds_in_r2scan": {"O": {"2": 15, "3": 45, "4": 12}, "Ti": {"5": 8, "6": 23, "7": 5}}, "structure_before_relaxing_made_from_the_r2scan_host": {"lattice_angstrom": [[10.582, -0.169, -0.152], [-0.168, 10.951, 0.12], [-0.153, 0.122, 10.548]], "positions_angstrom": {"O1": [-0.01, 3.15, 8.22], "O2": [9.37, 5.27, 8.88], "O3": [4.66, -0.02, 1.69], "O4": [3.52, 3.83, 6.7], "O5": [1.16, 2.45, 2.52], "O6": [7.96, 3.39, 7.78], "O7": [9.93, 7.89, 6.51], "O8": [0.43, 7.26, 8.75], "O9": [1.83, 9.92, 9.15], "O10": [1.32, 9.81, 6.56], "O11": [4.61, 10.17, 10.16], "O12": [5.74, 5.97, 4.16], "O13": [5.62, 3.78, 8.56], "O14": [8.03, 3.57, 0.27], "O15": [0.67, 0.61, 4.63], "O16": [9.16, 1.46, 3.09], "O17": [7.42, 1.65, 5.21], "O18": [1.47, 5.74, 0.22], "O19": [4.72, 2.76, 0.78], "O20": [10.18, -0.33, 0.87], "O21": [1.76, 2.77, 5.14], "O22": [5.36, 8.09, 8.54], "O23": [0.26, 4.29, 3.61], "O24": [9.64, 9.71, 8.53], "O25": [5.68, 10.99, 4.35], "O26": [4.63, 3.5, 3.89], "O27": [6.1, 4.71, 1.46], "O28": [6.47, 1.17, 0.17], "O29": [2.71, 4.11, 1.88], "O30": [10.23, 8.82, 3.35], "O31": [8.55, 1.42, 9.38], "O32": [7.33, 10.29, 2.22], "O33": [3.77, 10.02, 7.43], "O34": [6.11, 7.77, 0.71], "O35": [7.59, 6.44, 2.45], "O36": [2.42, 8.8, 2.45], "O37": [0.41, 1.0, 9.59], "O38": [1.6, 11.02, 2.26], "O39": [7.51, 7.66, 5.13], "O40": [1.88, 4.78, 8.23], "O41": [8.64, 7.13, 0.03], "O42": [3.81, 5.35, 9.89], "O43": [2.73, 7.62, 7.74], "O44": [9.64, 6.5, 4.27], "O45": [8.19, 5.31, 6.35], "O46": [0.36, 5.3, 6.32], "O47": [4.0, 1.53, 8.75], "O48": [7.36, 9.68, 10.12], "O49": [9.75, 5.23, 1.09], "O50": [1.84, 1.57, 7.21], "O51": [6.51, 9.68, 6.74], "O52": [2.88, 5.04, 4.55], "O53": [3.11, 10.13, 4.9], "O54": [6.7, 5.86, 9.69], "O55": [5.56, 5.92, 6.8], "O56": [6.58, 1.99, 2.82], "O57": [8.51, 10.13, 4.84], "O58": [3.34, 1.38, 3.77], "O59": [4.65, 8.32, 5.73], "O60": [1.79, 7.45, 5.09], "O61": [7.66, 7.31, 7.89], "O62": [5.93, 3.48, 5.94], "O63": [0.57, 8.12, 0.8], "O64": [5.29, 8.68, 2.81], "O65": [2.96, 7.82, 10.3], "O66": [0.15, 3.09, 0.41], "O67": [2.66, 1.29, 0.13], "O68": [7.97, 4.11, 4.16], "O69": [9.87, 2.75, 5.64], "O70": [4.68, 1.25, 6.09], "O71": [1.31, 6.26, 2.64], "O72": [4.0, 6.35, 1.9], "Ti73": [6.78, 5.05, 8.0], "Ti74": [7.83, 5.43, 0.76], "Ti75": [2.17, 0.76, 5.47], "Ti76": [6.95, 7.91, 9.56], "Ti77": [10.16, 6.58, 10.28], "Ti78": [2.37, 7.3, 1.41], "Ti79": [5.65, 1.98, 4.56], "Ti80": [6.58, 2.72, 1.18], "Ti81": [0.74, 4.36, 1.75], "Ti82": [4.63, 4.91, 5.28], "Ti83": [11.09, 9.3, 1.92], "Ti84": [7.84, 5.87, 4.22], "Ti85": [0.95, 1.36, 0.87], "Ti86": [4.27, 4.63, 0.94], "Ti87": [-0.04, 2.32, 4.13], "Ti88": [3.79, 9.01, 8.99], "Ti89": [0.86, 6.01, 4.39], "Ti90": [5.02, 10.27, 5.98], "Ti91": [7.78, 0.33, 3.63], "Ti92": [4.69, 2.73, 7.41], "Ti93": [9.2, 3.14, 9.23], "Ti94": [3.24, 10.59, 3.04], "Ti95": [9.7, 6.07, 7.18], "Ti96": [6.29, 7.83, 6.63], "Ti97": [2.78, 3.29, 3.62], "Ti98": [9.21, 8.47, 4.88], "Ti99": [4.68, 1.02, -0.04], "Ti100": [2.35, 6.23, 9.11], "Ti101": [1.21, 3.59, 6.98], "Ti102": [0.48, 9.05, 8.02], "Ti103": [9.09, -0.21, 9.76], "Ti104": [2.06, 0.79, 8.9], "Ti105": [2.75, 8.54, 6.1], "Ti106": [5.65, 6.99, 2.47], "Ti107": [5.99, 9.63, 1.24], "Ag108": [8.13, 3.26, 5.85]}}, "gap_in_hse06_ev": 4.19, "gap_in_r2scan_ev": 2.93, "levels": [{"charges": "0/−1", "above_valence_edge_in_hse06_ev": 2.01, "below_conduction_edge_in_hse06_ev": 2.17, "above_valence_edge_in_r2scan_ev": 0.73}, {"charges": "−1/−2", "above_valence_edge_in_hse06_ev": 1.75, "below_conduction_edge_in_hse06_ev": 2.43, "above_valence_edge_in_r2scan_ev": 1.27}, {"charges": "−2/−3", "above_valence_edge_in_hse06_ev": 2.0, "below_conduction_edge_in_hse06_ev": 2.18, "above_valence_edge_in_r2scan_ev": 1.55}, {"charges": "0/−2", "above_valence_edge_in_hse06_ev": 1.88, "below_conduction_edge_in_hse06_ev": 2.3, "above_valence_edge_in_r2scan_ev": 1.0}], "vertical_levels": [{"from_charge": "0", "to_charge": "−1", "above_valence_edge_in_hse06_ev": 2.94, "below_conduction_edge_in_hse06_ev": 1.24}, {"from_charge": "−1", "to_charge": "0", "above_valence_edge_in_hse06_ev": 0.19, "below_conduction_edge_in_hse06_ev": 4.0}, {"from_charge": "−1", "to_charge": "−2", "above_valence_edge_in_hse06_ev": 2.94, "below_conduction_edge_in_hse06_ev": 1.25}, {"from_charge": "−2", "to_charge": "−1", "above_valence_edge_in_hse06_ev": 0.72, "below_conduction_edge_in_hse06_ev": 3.47}, {"from_charge": "−2", "to_charge": "−3", "above_valence_edge_in_hse06_ev": 3.24, "below_conduction_edge_in_hse06_ev": 0.94}, {"from_charge": "−3", "to_charge": "−2", "above_valence_edge_in_hse06_ev": 1.0, "below_conduction_edge_in_hse06_ev": 3.18}], "u_by_charge_in_hse06_ev": {"−2": 0.25}, "states_in_hse06": [{"charge": "0", "unpaired_electrons": 1, "carriers": "on or beside the defect", "lowest_of_the_charges_tried_at_fermi_levels": "below 1.88 eV", "formation_energy_in_r2scan_ev": 11.23, "bonds_of_the_added_Ag": "O at 2.03, O at 2.04, O at 2.09, O at 2.41 Å", "new_bonds_between_anions": ["O6–O45 at 1.44 Å"], "atoms_with_most_spin": [{"atom": "Ag108", "spin": 0.5}, {"atom": "O17", "spin": 0.2, "from_the_added_atom_angstrom": 2.1, "bonds": "Ti at 1.88, Ti at 1.97, Ag at 2.09 Å"}, {"atom": "O69", "spin": 0.1, "from_the_added_atom_angstrom": 2.0, "bonds": "Ti at 1.82, Ti at 2.01, Ag at 2.03 Å"}], "other_minima": [{"uncorrected_energy_over_this_in_hse06_ev": 0.62, "unpaired_electrons": 1, "carriers": "some trapped elsewhere in the film"}, {"uncorrected_energy_over_this_in_hse06_ev": 1.06, "unpaired_electrons": 1}, {"uncorrected_energy_over_this_in_hse06_ev": 1.15, "unpaired_electrons": 3, "carriers": "some trapped elsewhere in the film"}, {"uncorrected_energy_over_this_in_hse06_ev": 1.2, "unpaired_electrons": 3}, {"uncorrected_energy_over_this_in_hse06_ev": 1.64, "unpaired_electrons": 3}], "unpaired_electrons_tried_in_either_method": [1, 3], "starts": {"HSE06": 6, "r²SCAN": 20}, "largest_force_ev_per_angstrom": 0.028, "relaxed_positions_of_atoms_that_moved_over_0.15_angstrom": {"O2": [9.59, 5.23, 9.26], "O3": [4.69, 0.19, 1.62], "O4": [2.96, 3.61, 7.29], "O5": [1.32, 2.45, 2.52], "O6": [8.05, 3.84, 7.89], "O7": [10.0, 7.59, 6.64], "O8": [0.37, 7.42, 9.02], "O10": [1.21, 9.58, 6.48], "O12": [5.63, 6.49, 3.98], "O15": [0.94, 0.5, 4.48], "O16": [9.27, 1.35, 3.22], "O19": [4.8, 2.8, 0.6], "O21": [1.99, 2.7, 5.08], "O24": [9.62, 9.87, 8.43], "O26": [4.88, 3.5, 3.52], "O30": [10.31, 8.84, 3.52], "O34": [6.09, 8.1, 0.67], "O35": [7.43, 6.62, 2.26], "O36": [2.4, 8.73, 2.59], "O38": [1.82, 10.96, 2.19], "O40": [1.33, 5.33, 8.1], "O42": [3.68, 5.28, 9.82], "O45": [8.42, 5.0, 7.12], "O46": [0.24, 5.05, 6.07], "O47": [3.93, 1.42, 8.67], "O48": [7.46, 9.83, 10.1], "O49": [9.71, 5.28, 1.29], "O50": [1.71, 1.32, 7.13], "O52": [3.27, 4.85, 4.63], "O55": [5.7, 5.9, 6.64], "O56": [6.72, 1.95, 2.76], "O57": [8.59, 10.09, 5.0], "O58": [3.59, 1.37, 3.74], "O60": [1.79, 7.22, 5.19], "O61": [7.61, 7.49, 7.96], "O62": [5.44, 3.36, 5.87], "O63": [0.54, 8.13, 1.05], "O64": [4.97, 8.98, 2.67], "O68": [7.18, 4.61, 4.44], "O69": [10.25, 2.36, 5.7], "O70": [4.52, 1.18, 6.09], "O71": [1.4, 6.13, 2.75], "O72": [4.05, 6.4, 1.75], "Ti73": [6.58, 5.08, 8.07], "Ti75": [2.37, 0.74, 5.42], "Ti76": [6.99, 8.08, 9.58], "Ti77": [10.12, 6.62, 10.54], "Ti82": [5.03, 4.95, 4.9], "Ti83": [11.14, 9.36, 2.09], "Ti84": [7.62, 6.24, 4.03], "Ti85": [1.09, 1.32, 0.94], "Ti87": [0.16, 2.16, 4.14], "Ti89": [0.62, 5.99, 4.46], "Ti91": [7.86, 0.32, 3.8], "Ti92": [4.45, 2.72, 7.38], "Ti93": [9.44, 3.21, 9.46], "Ti94": [3.48, 10.39, 2.99], "Ti95": [10.24, 5.87, 7.59], "Ti97": [3.03, 3.23, 3.57], "Ti98": [9.33, 8.46, 5.07], "Ti100": [2.32, 6.35, 9.23], "Ti101": [1.13, 3.48, 6.86], "Ti103": [9.21, -0.05, 9.73], "Ti106": [5.51, 7.34, 2.3], "Ti107": [6.1, 9.99, 1.14], "Ag108": [8.51, 3.36, 5.35]}}, {"charge": "−1", "unpaired_electrons": 0, "carriers": "on or beside the defect", "formation_energy_in_r2scan_ev": 11.96, "correction_included_in_hse06_ev": -0.01, "bonds_of_the_added_Ag": "O at 1.97, O at 1.98, O at 2.03, O at 2.04, O at 2.39 Å", "other_minima": [{"uncorrected_energy_over_this_in_hse06_ev": 0.61, "unpaired_electrons": 2}], "unpaired_electrons_tried_in_either_method": [0, 2], "starts": {"HSE06": 2, "r²SCAN": 25}, "largest_force_ev_per_angstrom": 0.052, "relaxed_positions_of_atoms_that_moved_over_0.15_angstrom": {"O2": [9.44, 5.25, 9.08], "O4": [2.95, 3.65, 7.26], "O6": [7.87, 3.41, 7.98], "O7": [10.02, 7.71, 6.54], "O8": [0.32, 7.42, 8.91], "O10": [1.29, 9.69, 6.47], "O12": [5.72, 6.2, 4.0], "O13": [5.47, 3.81, 8.44], "O15": [0.85, 0.56, 4.52], "O16": [9.19, 1.46, 3.24], "O17": [7.29, 1.78, 5.27], "O19": [4.78, 2.77, 0.62], "O21": [1.98, 2.69, 5.09], "O24": [9.63, 9.84, 8.4], "O26": [4.76, 3.58, 3.59], "O28": [6.46, 1.02, 0.24], "O30": [10.29, 8.89, 3.46], "O32": [7.33, 10.32, 2.37], "O34": [6.11, 8.01, 0.72], "O35": [7.5, 6.53, 2.33], "O38": [1.77, 10.96, 2.22], "O40": [1.22, 5.28, 8.09], "O42": [3.62, 5.25, 9.81], "O44": [9.62, 6.59, 4.15], "O45": [8.4, 5.36, 6.63], "O46": [0.32, 5.13, 6.03], "O50": [1.7, 1.35, 7.16], "O52": [3.03, 4.93, 4.61], "O55": [5.73, 5.91, 6.68], "O58": [3.57, 1.38, 3.69], "O61": [7.64, 7.52, 7.95], "O62": [5.4, 3.46, 5.86], "O63": [0.52, 8.11, 0.95], "O64": [5.06, 8.88, 2.77], "O68": [7.84, 4.31, 4.16], "O69": [10.22, 2.54, 5.68], "O70": [4.5, 1.22, 6.08], "O72": [4.05, 6.39, 1.76], "Ti77": [10.1, 6.59, 10.41], "Ti82": [4.74, 4.99, 4.98], "Ti84": [7.77, 6.05, 4.07], "Ti91": [7.84, 0.41, 3.83], "Ti92": [4.42, 2.74, 7.4], "Ti94": [3.39, 10.4, 2.98], "Ti95": [10.1, 5.92, 7.4], "Ti97": [2.92, 3.17, 3.54], "Ti101": [1.08, 3.51, 6.86], "Ti106": [5.56, 7.25, 2.36], "Ti107": [6.11, 9.91, 1.19], "Ag108": [8.06, 3.53, 5.96]}}, {"charge": "−2", "unpaired_electrons": 1, "carriers": "on or beside the defect", "lowest_of_the_charges_tried_at_fermi_levels": "above 1.88 eV and below 2.00 eV", "formation_energy_in_r2scan_ev": 13.23, "correction_included_in_hse06_ev": 0.03, "bonds_of_the_added_Ag": "O at 2.12, O at 2.14, O at 2.15, O at 2.23, O at 2.28 Å", "atoms_with_most_spin": [{"atom": "Ag108", "spin": 0.5}, {"atom": "O45", "spin": 0.16, "from_the_added_atom_angstrom": 2.1, "bonds": "Ti at 1.83, Ag at 2.15, Ti at 2.15 Å"}, {"atom": "O17", "spin": 0.12, "from_the_added_atom_angstrom": 2.1, "bonds": "Ti at 1.89, Ti at 1.94, Ag at 2.14 Å"}, {"atom": "O68", "spin": 0.1, "from_the_added_atom_angstrom": 2.1, "bonds": "Ti at 1.69, Ag at 2.12 Å"}], "other_minima": [{"uncorrected_energy_over_this_in_hse06_ev": 0.35, "unpaired_electrons": 1}], "unpaired_electrons_tried_in_either_method": [1], "starts": {"HSE06": 2, "r²SCAN": 18}, "largest_force_ev_per_angstrom": 0.037, "relaxed_positions_of_atoms_that_moved_over_0.15_angstrom": {"O2": [9.5, 5.26, 9.17], "O3": [4.71, 0.1, 1.6], "O4": [2.94, 3.63, 7.28], "O5": [1.32, 2.43, 2.56], "O6": [7.87, 3.45, 8.19], "O7": [10.03, 7.72, 6.56], "O8": [0.33, 7.44, 8.95], "O12": [5.69, 6.27, 3.97], "O13": [5.45, 3.83, 8.4], "O14": [8.08, 3.54, 0.42], "O15": [0.84, 0.56, 4.52], "O16": [9.19, 1.44, 3.26], "O17": [7.21, 1.61, 5.21], "O19": [4.79, 2.79, 0.61], "O20": [10.31, -0.3, 1.0], "O21": [1.97, 2.68, 5.11], "O24": [9.64, 9.86, 8.43], "O26": [4.79, 3.57, 3.56], "O30": [10.34, 8.88, 3.51], "O31": [8.63, 1.43, 9.58], "O34": [6.09, 8.02, 0.69], "O35": [7.48, 6.57, 2.29], "O38": [1.86, 10.96, 2.24], "O40": [1.23, 5.26, 8.13], "O42": [3.62, 5.26, 9.81], "O44": [9.59, 6.59, 4.16], "O45": [8.46, 5.35, 6.76], "O46": [0.35, 5.14, 6.04], "O50": [1.68, 1.33, 7.17], "O52": [3.11, 4.91, 4.65], "O55": [5.79, 5.9, 6.63], "O58": [3.59, 1.4, 3.71], "O61": [7.66, 7.58, 7.94], "O62": [5.42, 3.41, 5.85], "O63": [0.55, 8.13, 1.0], "O64": [5.04, 8.89, 2.72], "O68": [7.66, 4.38, 4.17], "O69": [10.22, 2.53, 5.7], "O70": [4.49, 1.2, 6.09], "O72": [4.05, 6.39, 1.75], "Ti77": [10.12, 6.61, 10.44], "Ti79": [5.51, 1.96, 4.48], "Ti82": [4.83, 4.96, 4.95], "Ti83": [11.2, 9.35, 2.08], "Ti84": [7.72, 6.07, 4.05], "Ti85": [1.1, 1.34, 0.96], "Ti89": [0.68, 6.01, 4.41], "Ti91": [7.81, 0.39, 3.82], "Ti92": [4.42, 2.74, 7.38], "Ti94": [3.52, 10.37, 3.02], "Ti95": [10.07, 5.92, 7.41], "Ti97": [2.93, 3.18, 3.56], "Ti101": [1.07, 3.52, 6.9], "Ti103": [9.24, -0.14, 9.83], "Ti106": [5.55, 7.25, 2.32], "Ti107": [6.13, 9.92, 1.14], "Ag108": [8.12, 3.38, 5.98]}}, {"charge": "−3", "unpaired_electrons": 0, "carriers": "on or beside the defect", "lowest_of_the_charges_tried_at_fermi_levels": "above 2.00 eV", "formation_energy_in_r2scan_ev": 14.78, "correction_included_in_hse06_ev": 0.16, "bonds_of_the_added_Ag": "O at 2.20, O at 2.26, O at 2.28, O at 2.37, O at 2.56 Å", "other_minima": [{"uncorrected_energy_over_this_in_hse06_ev": 0.36, "unpaired_electrons": 0}], "unpaired_electrons_tried_in_either_method": [0, 2], "starts": {"HSE06": 2, "r²SCAN": 15}, "largest_force_ev_per_angstrom": 0.039, "relaxed_positions_of_atoms_that_moved_over_0.15_angstrom": {"O2": [9.56, 5.24, 9.26], "O3": [4.69, 0.1, 1.54], "O4": [2.92, 3.6, 7.31], "O5": [1.32, 2.46, 2.59], "O6": [7.91, 3.49, 8.3], "O7": [10.02, 7.75, 6.58], "O8": [0.33, 7.45, 8.98], "O12": [5.64, 6.42, 3.95], "O13": [5.45, 3.76, 8.35], "O14": [8.1, 3.55, 0.5], "O15": [0.82, 0.57, 4.51], "O16": [9.19, 1.46, 3.27], "O17": [7.04, 1.31, 5.15], "O19": [4.78, 2.8, 0.59], "O20": [10.32, -0.31, 1.07], "O21": [1.97, 2.7, 5.12], "O24": [9.66, 9.89, 8.48], "O25": [5.3, 10.82, 4.16], "O26": [4.84, 3.53, 3.46], "O30": [10.4, 8.83, 3.56], "O31": [8.66, 1.43, 9.66], "O34": [6.08, 7.99, 0.63], "O35": [7.47, 6.54, 2.28], "O36": [2.5, 8.72, 2.56], "O37": [0.46, 0.98, 9.78], "O38": [1.89, 10.97, 2.25], "O40": [1.25, 5.25, 8.16], "O42": [3.62, 5.26, 9.79], "O44": [9.53, 6.56, 4.18], "O45": [8.47, 5.46, 6.92], "O46": [0.35, 5.15, 6.06], "O47": [3.94, 1.41, 8.67], "O49": [9.73, 5.3, 1.28], "O50": [1.66, 1.3, 7.19], "O52": [3.28, 4.86, 4.66], "O55": [5.82, 5.87, 6.59], "O58": [3.58, 1.43, 3.71], "O60": [1.79, 7.28, 5.14], "O61": [7.67, 7.75, 7.91], "O62": [5.38, 3.28, 5.81], "O63": [0.57, 8.15, 1.04], "O64": [5.04, 8.88, 2.62], "O66": [0.23, 3.11, 0.56], "O68": [7.23, 4.51, 4.4], "O69": [10.23, 2.53, 5.73], "O70": [4.41, 1.14, 6.07], "O71": [1.42, 6.16, 2.73], "O72": [4.03, 6.37, 1.74], "Ti77": [10.13, 6.61, 10.47], "Ti79": [5.44, 1.89, 4.4], "Ti82": [5.05, 4.91, 4.89], "Ti83": [11.24, 9.36, 2.13], "Ti84": [7.64, 6.12, 4.09], "Ti85": [1.14, 1.32, 1.03], "Ti87": [0.09, 2.31, 4.22], "Ti89": [0.62, 6.02, 4.42], "Ti92": [4.4, 2.71, 7.35], "Ti93": [9.3, 3.22, 9.4], "Ti94": [3.65, 10.34, 3.06], "Ti95": [10.05, 5.94, 7.43], "Ti97": [2.97, 3.24, 3.59], "Ti101": [1.07, 3.53, 6.92], "Ti103": [9.26, -0.14, 9.89], "Ti106": [5.55, 7.22, 2.26], "Ti107": [6.11, 9.89, 1.09], "Ag108": [8.12, 3.07, 6.06]}}]}